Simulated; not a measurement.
{"formula": "Gd2H2Br3Cl", "space_group": "P3m1", "property": "magnetic ground state among collinear orders", "method": {"name": "r²SCAN+rVV10", "program": "dft", "known_error": "On compounds whose moments are Gd's in our tests, it told rightly whether a magnet has a net moment or is an antiferromagnet in 74 of 88, and gave a net moment to 14 of the 68 antiferromagnets. Its competing phases and elements may have used any of our builds. Put on one zero, their energies agreed within 0.13 meV per atom in nine of ten, but about one magnetic run in fifty ended in another state."}, "notes": ["The moments are spins alone, and a site's is that within a sphere whose radius is about 0.4 of its atom's shortest bond.", "A label such as Gd1 counts that element's sites, in the structure's order.", "The gap of a halide in r²SCAN+rVV10 is typically 25 to 35% too narrow, by our tests.", "The nearest spins form triangles, whose three spins can't all be opposed. So a non-collinear order, which this search leaves out, may be lower."], "caution": "Some of these results are doubtful; see the notes after them.", "values": {"magnetic_order": "antiferromagnetic", "kind_of_order_is_decided_in_this_method": true, "net_moment_μB_per_formula_unit": 0.0, "site_moments_μB": {"Gd1": [6.85, -6.85], "Gd2": [6.85, -6.85]}, "list_of_orders": [{"order": "the ground state's order (spins opposed in 2/3 of the Gd1–Gd1 pairs at 3.84 Å, 2/3 of the Gd2–Gd2 pairs at 3.84 Å, none of the Gd1–Gd2 pairs at 6.69 Å and none at 7.02 Å)", "energy_meV_per_magnetic_atom": -3.2}, {"order": "spins opposed in 2/3 of the Gd1–Gd1 pairs at 3.84 Å, 2/3 of the Gd2–Gd2 pairs at 3.84 Å, all of the Gd1–Gd2 pairs at 6.69 Å and none at 7.02 Å", "energy_meV_per_magnetic_atom": -3.2}, {"order": "spins opposed in 2/3 of the Gd1–Gd1 pairs at 3.84 Å, 2/3 of the Gd2–Gd2 pairs at 3.84 Å, none of the Gd1–Gd2 pairs at 6.69 Å and all at 7.02 Å", "energy_meV_per_magnetic_atom": -3.2}, {"order": "parallel spins", "energy_meV_per_magnetic_atom": 0}]}, "structure": {"cell": {"a": 3.843, "c": 13.713}, "sites": [["Gd", "1a", 0, 0, 0], ["Gd", "1a", 0, 0, 0.4882], ["H", "1b", "1/3", "2/3", 0.4896], ["H", "1c", "2/3", "1/3", -0.0001], ["Br", "1b", "1/3", "2/3", 0.1403], ["Br", "1b", "1/3", "2/3", 0.8596], ["Br", "1c", "2/3", "1/3", 0.6292], ["Cl", "1c", "2/3", "1/3", 0.3622]], "relaxed_in": "r²SCAN+rVV10", "starting_structure": "a calculated one from the Open Quantum Materials Database"}, "ground_state": {"method": "r²SCAN+rVV10", "program": "dft", "energy_above_hull_meV_per_atom": 0}, "notes_on_the_results": {"notes": ["By their coarse meshes of k-points, the list's energies can be several meV off.", "Spins are opposed in 2/3 of the Gd1–Gd1 pairs at 3.84 Å and in 2/3 of the Gd2–Gd2 pairs at 3.84 Å. The spins form alternating (100) layers, 3.3 Å apart.", "This is the lowest state found from ten collinear starts. The list's distances and energies, per Gd, are from rougher runs with fewer k-points, on the structure relaxed from parallel spins. With the full k-points, and relaxed only where that promised a gain, this state lies 3.2 meV per Gd below parallel spins. Relaxing this order promised next to no gain, so its structure is the one to which the parallel start relaxed. The list leaves out further states, from −3.2 up."]}}